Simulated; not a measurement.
{"formula": "LuRhF6", "space_group": "Fm-3m", "property": "spin–orbit splittings at the band edges", "method": {"name": "r²SCAN with spin–orbit coupling", "program": "dft", "known_error": "In our tests on 11 semiconductors with no atom heavier than tellurium, r²SCAN's split-off energies were typically 5% under the measured ones (in Carrier and Wei, arXiv:cond-mat/0403409), while its gaps are usually too narrow, and its spin splittings have had only one test against measurement (Sakano et al., arXiv:1205.3005)."}, "notes": ["The bands, and so the gap, were made self-consistent with spin–orbit coupling, with no atom moved.", "The crystal has an inversion, which with time reversal keeps every level twofold, so no band's spins are split.", "r²SCAN puts lutetium's filled 4f level too high, so it may form the valence top here or mix into it, where a real crystal's doesn't.", "The remaining notes are on the crystal's structure and ground state.", "In our tests on compounds of Rh, Ir, Pd, Pt or Au with oxygen or a halogen, the gap in r²SCAN was typically 30 to 50% narrower than HSE06's, which may itself be too wide."], "structure": {"cell": {"a": 8.18}, "sites": [["Lu", "4a", 0, 0, 0], ["Rh", "4b", 0.5, 0.5, 0.5], ["F", "24e", 0.259, 0, 0]], "relaxed_in": "r²SCAN", "starting_structure": "a calculated one from the Alexandria database"}, "values": {"r²SCAN_gap_without_the_coupling_eV": 2.48, "r²SCAN_gap_with_the_coupling_eV": 2.39, "valence_top_at": "X", "conduction_bottom_at": "Γ", "valence_split_off_energy_eV": 0.24, "valence_spin_splitting_meV": 0, "valence_spin_splitting_coefficient_α_eV_Å": 0, "conduction_spin_splitting_meV": 0, "conduction_spin_splitting_coefficient_α_eV_Å": 0}, "ground_state": {"method": "r²SCAN", "program": "dft", "energy_above_hull_meV_per_atom": 72, "magnetic_order": "none"}, "notes_on_the_results": {"notes": ["Without the coupling, the valence edge at W has three levels within 135 meV. With it, the second pair of levels there lies 231 meV lower than the first, and the third 304 meV lower. That fits one threefold level which the crystal field has split, with a split-off energy of 239 meV, though the levels' orbitals weren't examined. The coupling has the reverse of its sign in p orbitals, so papers often give this energy a minus sign.", "Without the coupling, the conduction edge isn't a threefold level that lies clear of the other bands, so it gets no split-off energy."]}, "run_times": {"this_property": ["r²SCAN+SOC single point with band energies (8 atoms, 4×4×4 k-mesh, with a search for the band edges over many further k-points): 3 s on 16 vCPUs (AMD EPYC)."]}}